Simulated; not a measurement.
{"formula": "HgP2", "space_group": "Pna2_1", "property": "point defect", "of": {"defect": "S on P's site", "site": ["P", "4a", 0.0082, 0.7289, 0.1547]}, "method": {"name": "HSE06 supercell at one k-point, with the atoms held where r²SCAN left them after a search in PBEsol, and corrected for its size", "program": "VASP 6.6.1, with our DFT code for the band gap and the permittivities, and pydefect 0.10.1 for the correction", "known_error": "Twenty donors' levels were 0.13 eV from measured ones on average, but the eight deeper than 0.1 eV were 0.3 off and the worst 1.2."}, "notes": ["Charges from +1 to −1 were calculated, in a supercell of 48 atoms whose images lie 10.9 Å apart. There, at one mean-value k-point, away from Γ, VASP relaxed eleven defect structures with PBEsol, and then, with r²SCAN, the best at each charge that the defect held. A relaxation stops, often at its first step in the second functional, once it is predicted to gain under 4 meV more in the first or 8 meV in the second, and that gain is counted. One that runs out of steps may have up to 50 meV left. The size correction (after Kumagai and Oba) uses a static permittivity of 14.2 to 16.3 by axis. Of two sites it is on the one that is lowest at a charge of +1, by 0.25 eV in PBEsol. Its other charges were started only there, and on another site its levels may differ.", "Only the nearest neighbours are listed, so longer bonds may be left out.", "The remaining notes are on the crystal's structure and ground state.", "The gap in r²SCAN is typically 20 to 30% too narrow, by our tests."], "structure": {"cell": {"a": 9.863, "b": 5.447, "c": 5.154}, "sites": [["Hg", "4a", 0.1582, 0.1092, 0], ["P", "4a", 0.0082, 0.7289, 0.1547], ["P", "4a", 0.1195, 0.437, 0.3492]], "relaxed_in": "r²SCAN", "starting_structure": "a calculated one from the Open Quantum Materials Database"}, "values": {"host_band_gap_eV": 1.92, "stable_charges": [1, -1], "transition_levels": [{"charges": "+1/-1", "above_valence_band_eV": 1.5, "below_conduction_band_eV": 0.42}]}, "ground_state": {"method": "r²SCAN", "program": "our DFT code", "energy_above_hull_meV_per_atom": 0, "magnetic_order": "none"}, "notes_on_the_results": {"notes": ["VASP then ran HSE06 on two of the defect's structures and on the perfect cell, with the atoms held. Those are the states that were stable in r²SCAN or might become so, and the hybrid hasn't tested any other charge. The valence-band top is the perfect cell's highest level, moved by r²SCAN's step from its k-point to the true top, and the gap of 1.9 eV is HSE06's by our DFT code. These values leave out spin–orbit coupling, which widens the ground state's gap by 0.02 eV.", "As the Fermi level rises through the gap, the defect's charge goes from +1 to −1. (+1/−1) lies 1.50 eV above the valence-band top and 0.42 eV below the conduction-band bottom. It takes more than one electron at once (negative U), and there the charge 0 lies 0.40 eV higher by a hydrogen-like estimate.", "Counting from the valence-band top, the study from r²SCAN's energies, in the same gap, has (+1/−1) at 1.41 eV.", "At a charge of +1, it has 2 P at 2.11 to 2.20 Å, where P had 2 P at 2.18 to 2.21 Å and 1 Hg at 2.58 Å (of which 1 Hg is now 2.96 Å away). At a charge of −1, it has 1 P at 2.08 Å and 1 Hg at 2.72 Å, where P had 2 P at 2.18 to 2.21 Å and 1 Hg at 2.58 Å (of which 1 P is now 3.57 Å away), and one P atom has moved 1.4 Å away from the defect's site."]}, "run_times": {"this_property": ["Our DFT code, r²SCAN single point (12 atoms, 36 k-points): 10 s on 4 vCPUs (AMD EPYC).", "Our DFT code, HSE06 single point with band energies (12 atoms, 64 k-points, bands at 4 k-points): 1.9 min on 16 vCPUs (AMD EPYC).", "Our DFT code, r²SCAN single point with band energies (12 atoms, 64 k-points, bands at 4 k-points): 13 s on 4 vCPUs (AMD EPYC).", "Our DFT code, r²SCAN DFPT Γ-point phonons, permittivity and Born charges with their ground state (12 atoms, 72 k-points, 196-point k-mesh for the density and further k-points of its own for the field's response): 87 s on 16 vCPUs (AMD EPYC).", "pydefect, finite-size charge corrections, 12 runs: 2 to 3 s each on 4 vCPUs (AMD EPYC), summing to 34 s.", "Its runs, timed or not, include those on the perfect crystal, and the semilocal search for the defect's structures."]}}